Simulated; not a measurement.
{"formula": "Cd2Si2As3P", "space_group": "C2", "property": "electronic permittivity and Born charges", "method": {"name": "HSE06 perturbation theory, with the ions held, on the structure from r²SCAN", "program": "dft", "known_error": "In our tests of HSE06 on 19 crystals without moments, the electronic permittivity was typically 2% from the measured one, and at worst 35% too low."}, "notes": ["The indices and the reflectance, at normal incidence, hold well below the gap and above the vibrations, and the polarisability is by Clausius and Mossotti's relation. A single permittivity is a mean over directions, and the single index and the reflectance follow from the mean electronic permittivity. The principal indices are listed lowest first, and the birefringence is their spread.", "Tensors have x along a and y in the plane of a and b, and a Born tensor is that of the atom at its site's listed position, with a row for each direction of the field. An element's sites are numbered in the structure's order.", "The structure's stability wasn't tested in HSE06.", "The remaining notes are on the crystal's structure and ground state.", "The gap in r²SCAN is typically 20 to 30% too narrow, by our tests."], "caution": "Some of these results are doubtful; see the notes after them.", "structure": {"cell": {"a": 12.241, "b": 5.881, "c": 5.842, "beta": 117.92}, "sites": [["Cd", "4c", 0.1211, 0, 0.8629], ["Si", "4c", 0.123, 0.5133, 0.3782], ["As", "2a", 0, 0.3008, 0], ["As", "4c", 0.2497, 0.7608, 0.2889], ["P", "2b", 0, 0.7117, 0.5]], "relaxed_in": "r²SCAN", "starting_structure": "a calculated one from the Open Quantum Materials Database"}, "values": {"electronic_permittivity": 10.2, "refractive_index": 3.19, "principal_refractive_indices": [3.167, 3.201, 3.201], "birefringence": 0.034, "reflectance_below_the_gap": 0.273, "electronic_polarisability_Å3_per_formula_unit": 33.4, "electronic_permittivity_tensor": [[10.0, 0, 0], [0, 10.2, 0], [0, 0, 10.2]], "born_charges_e": [{"site": "Cd", "mean": 2.11, "tensor": [[1.87, -0.02, -0.22], [-0.03, 2.3, -0.02], [-0.23, -0.03, 2.18]]}, {"site": "Si", "mean": 2.04, "tensor": [[2.09, -0.11, 0.09], [0.02, 2.0, -0.13], [0.06, 0.19, 2.04]]}, {"site": "As1", "mean": -1.97, "tensor": [[-1.68, 0, 0.16], [0, -2.07, 0], [-0.03, 0, -2.15]]}, {"site": "As2", "mean": -1.97, "tensor": [[-1.85, -0.05, -0.03], [-0.16, -2.05, -0.11], [0.03, -0.03, -2.02]]}, {"site": "P", "mean": -2.4, "tensor": [[-2.54, 0, 0.16], [0, -2.42, 0], [0.3, 0, -2.24]]}]}, "ground_state": {"method": "r²SCAN", "program": "dft", "energy_above_hull_meV_per_atom": 3, "magnetic_order": "none"}, "notes_on_the_results": {"notes": ["Where the gap without exact exchange is narrow or closed, as it is here, HSE06's electronic permittivity can be far off."]}, "run_times": {"this_property": ["HSE06 single point (8 atoms, 48 k-points): 50 s on 16 vCPUs (AMD EPYC).", "HSE06 DFPT permittivity and Born charges with their ground state (8 atoms, 48 k-points, 96-point k-mesh for the field's response in a reduced basis, 2×2×2 k-mesh for the exact exchange in that response): 22 min on 32 vCPUs (Intel Xeon).", "Together these used 12 vCPU-hours."]}}